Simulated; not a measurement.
{"formula": "Ta2Fe5GaB2", "space_group": "P4/mbm", "property": "electric field gradients and quadrupole couplings", "method": {"name": "r²SCAN", "program": "dft", "known_error": "In our tests on 74 crystals, none a known magnet or with a U, 83 quadrupole couplings lay typically 10% from the measured ones, but small ones can be far off, and in four salts with nearly degenerate d orbitals Fe's Mössbauer splittings were mostly 1.6 to 3 times too large."}, "notes": ["The gradients are for atoms at rest. Vzz is the tensor's principal value of largest size. A coupling is the size of eQVzz/h, for the isotope's tabulated quadrupole moment Q (Stone, IAEA, INDC(NDS)-0833, 2021). A site's number counts its element's sites in the structure's order.", "Spin–orbit coupling is left out, which can move the gradients at and beside Ta. In our tests it moved some heavy elements' by next to nothing, and Bi's in Bi₂Se₃ by over half.", "The remaining notes are on the crystal's structure and ground state.", "r²SCAN puts the magnetic metals Cr, Fe and Co too low in energy beside many of their compounds, so one that has been made can seem unstable, most of all where that element is among its competing phases.", "r²SCAN can give a metal moments that are too large, or that the real one lacks, and can choose the wrong order."], "caution": "Some of these results are doubtful; see the notes after them.", "values": {"sites": {"Ta": {"Vzz_1e21_V_per_m2": 15.3, "asymmetry": 0.08, "isotope": "181Ta", "quadrupole_coupling_size_MHz": 1172, "highest_NQR_line_MHz": 251}, "Fe1": {"Vzz_1e21_V_per_m2": 2.84, "asymmetry": 0.4}, "Fe2": {"Vzz_1e21_V_per_m2": -2.54, "asymmetry": 0.34}, "Ga": {"Vzz_1e21_V_per_m2": 1.66, "asymmetry": 0.49, "Vzz_axis": "along c", "isotope": "69Ga", "quadrupole_coupling_size_MHz": 6.86, "highest_NQR_line_MHz": 3.56}, "B": {"Vzz_1e21_V_per_m2": -0.27, "asymmetry": 0.25, "isotope": "11B", "quadrupole_coupling_size_MHz": 0.269, "highest_NQR_line_MHz": 0.136}}}, "structure": {"cell": {"a": 8.578, "c": 3.002}, "sites": [["Ta", "4g", 0.1773, 0.6773, 0], ["Fe", "2c", 0, 0.5, 0.5], ["Fe", "8j", 0.0656, 0.2201, 0.5], ["Ga", "2a", 0, 0, 0], ["B", "4g", 0.3798, 0.8798, 0]], "relaxed_in": "r²SCAN", "starting_structure": "a calculated one from the Alexandria database"}, "ground_state": {"method": "r²SCAN", "program": "dft", "energy_above_hull_meV_per_atom": 148, "magnetic_order": "ferrimagnetic"}, "notes_on_the_results": {"notes": ["By Löwdin's projections, Ga's p orbital along the axis of Vzz holds 0.84 electrons, and the two across it 0.94 each on average. These counts move charge from anions to cations, so they compare only between sites with like neighbours, and to about 0.03 electron. In our tests an imbalance of under 0.2 electron followed the gradient poorly.", "At Ta, Fe1, Fe2 and B, a coarser mesh of k-points may change the gradient by up to a quarter, or by 0.04 × 10²¹ V/m² where it is small.", "The gradients are those of the magnetic state, whose order, uneven filling of the orbitals or slight distortion can give a site a gradient or an asymmetry that the structure's symmetry forbids. Where it makes a site's atoms differ, the largest is given. Vzz runs from −2.54 to −1.91 at Fe2. An NQR line leaves out the hyperfine field of that order, which would split it.", "The remaining notes are on the crystal's structure and ground state.", "In its magnetic order, a distortion strains the crystal by up to 0.7% and shifts atoms by up to 0.03 Å, which is averaged out in the structure that is given."]}, "run_times": {"this_property": ["r²SCAN single point with electric field gradients, 2 runs (20 atoms, spin-polarised): 93 s (400 k-points) and 3.0 min (864 k-points) on 16 vCPUs (AMD EPYC).", "r²SCAN single point (20 atoms, 400 k-points, spin-polarised): 2.1 min on 16 vCPUs (AMD EPYC).", "Together these used 1.8 vCPU-hours."]}}